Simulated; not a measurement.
{"formula": "Ca2P2S6", "space_group": "P2_1/c", "property": "refractive index and optical absorption", "method": {"name": "r²SCAN by independent particles, moved to HSE06's gap, without excitons, local fields, phonons or spin–orbit coupling", "program": "dft", "known_error": "In our tests on 54 crystals with direct gaps over 1.2 eV, it missed the refractive index measured below the gap by 3% on average, while Abbe numbers were about a quarter too high, and absorption near the edge was often only half the measured."}, "notes": ["Coordinates of k are in the reciprocal axes of the conventional cell.", "The remaining notes are on the crystal's structure and ground state.", "The gap in r²SCAN is typically 20 to 30% too narrow, by our tests."], "values": {"refractive_index_at_long_wavelengths": 2.27, "electronic_permittivity": 5.17, "refractive_index_at_589_nm": 2.36, "refractive_index_at_589_nm_by_polarisation": {"along b": 2.33, "nearly perpendicular to the bc plane": 2.36, "at 7° from c": 2.4}, "birefringence_at_long_wavelengths": 0.064, "birefringence_at_589_nm": 0.07, "abbe_number": 20, "onset_of_direct_absorption_at_1_per_μm_eV": 4.35, "onset_above_band_gap_eV": 0.13, "onset_of_direct_absorption_at_10_per_μm_eV": 4.5, "direct_absorption_at_589_nm_per_μm": 0, "efficiency_of_an_ideal_solar_cell_0.5_μm_thick_by_direct_absorption_percent": 0.0}, "structure": {"cell": {"a": 6.573, "b": 7.32, "c": 11.134, "beta": 124.06}, "sites": [["Ca", "4e", 0.213, 0.1192, 0.2523], ["P", "4e", 0.1354, 0.6086, 0.066], ["S", "4e", 0.0796, 0.1937, 0.9325], ["S", "4e", 0.2752, 0.6931, 0.9532], ["S", "4e", 0.3833, 0.0069, 0.7592]], "relaxed_in": "r²SCAN", "starting_structure": "a calculated one from the Materials Project"}, "ground_state": {"method": "r²SCAN", "program": "dft", "energy_above_hull_meV_per_atom": 0, "magnetic_order": "none"}, "notes_on_the_results": {"notes": ["Every transition is moved up by 0.73 eV, which makes the least direct gap 4.26 eV, as in HSE06. The band gap in HSE06 is 4.22 eV, and without phonons nothing is absorbed between the two.", "The transition across r²SCAN's least direct gap, at the zone-boundary point k = (0.5, 0, 0), is weak: its Kane energy 2|p|²/m is 0.23 eV, as a mean over polarisations. The first transition at that point whose mean Kane energy is 1 eV or more lies 0.15 eV higher.", "Some polarisation reaches 1 per μm at 4.30 eV, and at 4.43 eV all of them do, a spread of 0.14 eV.", "Up to 11 eV, the mean ε₂, smoothed, has peaks of 8.8 at 5.7 eV, 9.6 at 6.8 eV and 6.8 at 9.3 eV.", "The onsets share the error of HSE06's gap. In our tests on crystals other than halides to which it gave 4 to 6 eV, HSE06 missed 14 measured band gaps by 0.4 eV on average, nearly always too narrow, and 28 edges of absorption by as much, either way."]}, "run_times": {"this_property": ["HSE06 single point with band energies (20 atoms, 12 k-points, bands at 3 k-points): 1.7 min on 16 vCPUs (AMD EPYC).", "r²SCAN single point with independent-particle optics, 2 runs (20 atoms, 36 k-points): 15 s (1 k-point for the optics, 63 empty bands) and 12 min (103 empty bands) on 4 vCPUs.", "Together these used 76 vCPU-minutes."]}}